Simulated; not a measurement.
{"formula": "LaAs5", "space_group": "P2_1/m", "property": "electric field gradients and quadrupole couplings", "method": {"name": "r²SCAN", "program": "dft", "known_error": "In our tests on 74 crystals, 83 quadrupole couplings of various elements lay typically 10% from the measured ones, and within 25% four times in five, though small ones can be far off."}, "notes": ["The gradients are for atoms at rest. Vzz is the tensor's principal value of largest size. A coupling is the size of eQVzz/h, for the isotope's tabulated quadrupole moment Q (Stone, IAEA, INDC(NDS)-0833, 2021). A site's number counts its element's sites in the structure's order."], "caution": "The crystal's structure or ground state is in some doubt; see the notes after the results.", "values": {"sites": {"La": {"Vzz_1e21_V_per_m2": -8.44, "asymmetry": 0.79, "isotope": "139La", "quadrupole_coupling_size_MHz": 42.0, "highest_NQR_line_MHz": 8.41}, "As1": {"Vzz_1e21_V_per_m2": -28.9, "asymmetry": 0.2, "Vzz_axis": "at 89° to its shortest bond (to As)", "isotope": "75As", "quadrupole_coupling_size_MHz": 217, "highest_NQR_line_MHz": 109}, "As2": {"Vzz_1e21_V_per_m2": -26.6, "asymmetry": 0.58, "Vzz_axis": "at 88° to its shortest bond (to As)", "isotope": "75As", "quadrupole_coupling_size_MHz": 200, "highest_NQR_line_MHz": 106}, "As3": {"Vzz_1e21_V_per_m2": -13.1, "asymmetry": 0.25, "Vzz_axis": "at 58° to its shortest bond (to As)", "isotope": "75As", "quadrupole_coupling_size_MHz": 98.1, "highest_NQR_line_MHz": 49.6}}}, "structure": {"cell": {"a": 4.908, "b": 10.414, "c": 6.022, "beta": 108.11}, "sites": [["La", "2e", 0.1354, 0.25, 0.4166], ["As", "2e", 0.2571, 0.25, 0.9398], ["As", "4f", 0.2789, 0.5561, 0.3909], ["As", "4f", 0.3579, 0.5937, 0.0138]], "relaxed_in": "r²SCAN", "starting_structure": "a calculated one, made by putting other elements into a structure from the Materials Project or the Crystallography Open Database and relaxing it with the learned potential PET-OMat"}, "ground_state": {"method": "r²SCAN", "program": "dft", "energy_above_hull_meV_per_atom": 27, "magnetic_order": "none"}, "notes_on_the_results": {"notes": ["By Löwdin's projections, As1's p orbital along the axis of Vzz holds 1.46 electrons, and the two across it 1.03 each on average; As2's p orbital along the axis of Vzz holds 1.47 electrons, and the two across it 1.02 each on average; As3's p orbital along the axis of Vzz holds 1.24 electrons, and the two across it 0.98 each on average. These counts move charge from anions to cations, so they compare only between sites with like neighbours, and to about 0.03 electron. In our tests such counts followed large changes of a gradient, but not always those of about 10%.", "The remaining notes are on the crystal's structure and ground state.", "In r²SCAN, a gap as narrow as this crystal's is often half the real one, or less."]}, "run_times": {"this_property": ["r²SCAN single point with electric field gradients (12 atoms, 126 k-points): 26 s on 4 vCPUs (Intel Xeon).", "r²SCAN single point (12 atoms, 126 k-points): 42 s on 4 vCPUs (Intel Xeon).", "Together these used 4.5 vCPU-minutes."]}}